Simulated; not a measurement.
{"formula": "KBi3O4Cl2", "space_group": "Amm2", "property": "refractive index and optical absorption", "method": {"name": "r²SCAN with spin–orbit coupling, by independent particles, with the shift that would give HSE06's gap without the coupling, and without excitons, local fields or phonons", "program": "dft", "known_error": "In our tests it missed 15 measured gaps of compounds of Tl, Pb or Bi by 0.4 eV on average, mostly too low, and eight refractive indices were 4% too high."}, "notes": ["Each transition is smeared by 0.1 eV, which limits how well an onset is placed.", "The remaining notes are on the crystal's structure and ground state.", "With spin–orbit coupling a gap in r²SCAN is usually too narrow, so it needn't be nearer the real one than the gap without."], "values": {"refractive_index_at_long_wavelengths": 2.16, "electronic_permittivity": 4.65, "refractive_index_at_589_nm": 2.25, "refractive_index_at_589_nm_by_polarisation": {"along a": 2.31, "along b": 2.31, "along c": 2.11}, "birefringence_at_long_wavelengths": 0.174, "birefringence_at_589_nm": 0.202, "abbe_number": 17, "onset_of_direct_absorption_at_1_per_μm_eV": 3.42, "onset_above_band_gap_eV": 0.27, "onset_of_direct_absorption_at_10_per_μm_eV": 4.15, "direct_absorption_at_589_nm_per_μm": 0, "efficiency_of_an_ideal_solar_cell_0.5_μm_thick_by_direct_absorption_percent": 1.4}, "structure": {"cell": {"a": 5.561, "b": 5.552, "c": 12.744}, "sites": [["K", "2a", 0, 0, 0], ["Bi", "2a", 0, 0, 0.2806], ["Bi", "2b", 0.5, 0, 0.4537], ["Bi", "2b", 0.5, 0, 0.7787], ["O", "8f", 0.2607, 0.2393, 0.3641], ["Cl", "2a", 0, 0, 0.633], ["Cl", "2b", 0.5, 0, 0.1209]], "relaxed_in": "r²SCAN", "starting_structure": "a calculated one, made by putting other elements into a structure from the Materials Project or the Crystallography Open Database and relaxing it with the learned potential PET-OMat"}, "ground_state": {"method": "r²SCAN", "program": "dft", "energy_above_hull_meV_per_atom": 9, "magnetic_order": "none"}, "notes_on_the_results": {"notes": ["Every transition is moved up by 0.64 eV, which without the coupling would make the least direct gap 3.70 eV, as in HSE06. The coupling narrows r²SCAN's least direct gap by 0.29 eV, to 2.78 eV, which the shift makes 3.42 eV. It narrows r²SCAN's band gap by 0.40 eV, and the same change turns the 3.55 eV in HSE06 into 3.15 eV.", "The polarisations' onsets lie close together: their spread, from where one reaches 1 per μm to where all do, is 0.01 eV.", "Up to 10 eV, the mean ε₂, smoothed by 0.1 eV, has peaks of 5.8 at 6.2 eV and 5.9 at 8.1 eV.", "Sunlight (AM1.5G) offers 1.2 mA/cm² above the band gap of 3.15 eV, of which a film 500 nm thick on a mirror, with no reflection at its front, absorbs 0.5 by direct transitions. With only the radiative loss of a perfect absorber with that gap, a film's efficiency would be 1.4%.", "Without the coupling, by the same functional and shift, absorption would reach 1 per μm at 3.82 eV, which is 0.27 eV above its band gap of 3.55 eV; the spread between polarisations would be 0.27 eV; the index at 589 nm would be 2.19; the Abbe number would be 21.6; a film's efficiency would be 0.3%.", "The remaining notes are on the crystal's structure and ground state.", "The crystal lies 9 meV per atom above another structure of this formula, one built by analogy with a form of LiBi₃O₄Cl₂, in space group Cmcm.", "Without spin–orbit coupling, a wide gap in r²SCAN of an oxide of Bi is typically within about 10% of the measured edge of absorption."]}, "run_times": {"this_property": ["r²SCAN single point (10 atoms, 48 k-points): 16 s on 4 vCPUs (Intel Xeon).", "HSE06 single point with band energies (10 atoms, 48 k-points, bands at 3 k-points): 14 s on 16 vCPUs (Intel Xeon).", "r²SCAN+SOC single point with band energies (10 atoms, 48 k-points, with a search for the band edges over many further k-points): 22 s on 16 vCPUs (Intel Xeon).", "r²SCAN+SOC single point with independent-particle optics (10 atoms, 72 k-points, 4,608-point k-mesh for the optics, 170 bands): 16 min on 16 vCPUs (Intel Xeon).", "r²SCAN single point with independent-particle optics (10 atoms, 72 k-points, 4,608-point k-mesh for the optics, 85 bands): 3.0 min on 16 vCPUs (Intel Xeon).", "r²SCAN single point with independent-particle optics (10 atoms, 96 k-points, 48-point k-mesh for the optics, 85 bands, k·p interpolation between the k-points): 74 s on 4 vCPUs (Intel Xeon).", "Together these used 5.2 vCPU-hours."]}}